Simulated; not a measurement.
{"formula": "MnS", "space_group": "F-43m", "property": "band gap and magnetic moments under pressure", "method": {"name": "r²SCAN, from cells of slightly less and more volume with the shape and atoms relaxed, at 0 K", "program": "dft", "known_error": "In our tests of r²SCAN on nine mostly stiff crystals without moments, the gap's dE/d ln V was on average 1.0 eV from the measured one and its dE/dP 7 meV per GPa, though a soft crystal's error per GPa can be many times that, and those tests say nothing of a magnet's slopes."}, "notes": ["The remaining notes are on the crystal's structure and ground state.", "r²SCAN can choose the wrong magnetic order, or give one to a crystal that really has none."], "caution": "The crystal's structure or ground state is in some doubt; see the notes after the results.", "values": {"gap_slope_with_pressure_meV_per_GPa": -64.3, "gap_slope_with_log_volume_eV": 3.85, "least_direct_gap_slope_with_log_volume_eV": 3.2, "log_moment_slope_with_log_volume": 0.26, "hydrostatic_bulk_modulus_GPa": 59.9}, "measured": ["Measured on MnS (Fm-3m): bulk modulus 72 GPa.", "Measured on MnS (alabandite, Fm-3m): bulk modulus 81 GPa (isothermal, static compression).", "Measured on MnS (Fm-3m): bulk modulus 81 GPa (298 K, isothermal)."], "structure": {"cell": {"a": 5.541}, "sites": [["Mn", "4a", 0, 0, 0], ["S", "4c", 0.25, 0.25, 0.25]], "relaxed_in": "r²SCAN", "starting_structure": "a measured one from the Crystallography Open Database"}, "ground_state": {"method": "r²SCAN", "program": "dft", "energy_above_hull_meV_per_atom": 0, "band_gap_eV": 2.08, "magnetic_order": "antiferromagnetic"}, "notes_on_the_results": {"notes": ["With 2% less and more volume (steps of 0.02 in ln V), and the shape and atoms relaxed, in the same magnetic order, the pressure changes by +1.24 and −1.16 GPa, which is a bulk modulus of 59.9 GPa.", "The r²SCAN gap changes by −78 meV when squeezed and by +76 meV when stretched, so dE/d ln V is 3.85 eV and dE/dP is −64.3 meV per GPa.", "The least direct gap changes by −65 meV when squeezed and by +63 meV when stretched, so its dE/d ln V is 3.20 eV and its dE/dP is −53.4 meV per GPa.", "The integral of the spin density's size, which is 2.31 μB per atom, changes by −0.53% when squeezed and by +0.50% when stretched, so d ln m/d ln V is 0.26.", "The remaining notes are on the crystal's structure and ground state.", "In its magnetic order, a distortion strains the crystal by up to 0.5%, which is averaged out in the structure that is given.", "Without a U, the gap in r²SCAN of a compound with moments on an open d shell can be several times too narrow."]}, "run_times": {"this_property": ["r²SCAN relaxation in a fixed cell, 5 runs (8 atoms, 245 k-points, spin-polarised, 1 step): 7 to 9 s each on 16 vCPUs (AMD EPYC), summing to 39 s.", "r²SCAN single point with band energies, 3 runs (8 atoms, 245 k-points, bands at 42 k-points, spin-polarised): 20 to 21 s each on 4 vCPUs (AMD EPYC), summing to 62 s.", "Together these used 15 vCPU-minutes."]}}